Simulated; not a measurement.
{"formula": "Fe2SnP", "space_group": "Pmmn", "property": "altermagnetism and spin splitting", "method": {"name": "r²SCAN", "program": "dft", "known_error": "Its classing of a given order agreed with a second analysis for all 137 antiferromagnets in our tests, so it is as sure as the calculated order and structure."}, "notes": ["The values leave out spin–orbit coupling.", "The remaining notes are on the crystal's structure and ground state.", "r²SCAN puts the magnetic metals Cr, Fe and Co too low in energy beside many of their compounds, so one that has been made can seem unstable, most of all where that element is among its competing phases. r²SCAN puts grey tin, the reference for Sn, about 0.1 eV per atom too far below white tin, the metal (against the real difference in Mehl et al., arXiv:2010.07168). So a metal's formation energy can be about 0.1 eV too high for each Sn atom, as our fit to measured intermetallics also finds, with a wide scatter. That changes its energy above the hull only where elemental Sn is a competing phase.", "r²SCAN can give a metal moments that are too large, or that the real one lacks, and can choose the wrong order."], "values": {"is_altermagnet": false, "largest_spin_moment_within_a_sphere_μB": 2.06, "best_other_order_less_best_altermagnet_meV_per_magnetic_atom": -102}, "structure": {"origin_choice": 2, "cell": {"a": 3.362, "b": 5.613, "c": 6.331}, "sites": [["Fe", "4e", 0.25, 0.0081, 0.1849], ["Sn", "2a", 0.25, 0.25, 0.5634], ["P", "2b", 0.25, 0.75, 0.9183]], "relaxed_in": "r²SCAN", "starting_structure": "a guess, made by putting other elements into another crystal's structure, and relaxing or resizing it with learned potentials"}, "ground_state": {"method": "r²SCAN", "program": "dft", "energy_above_hull_meV_per_atom": 79, "magnetic_order": "antiferromagnetic"}, "notes_on_the_results": {"notes": ["In the calculated order, spins are opposed in all of the Fe–Fe pairs at 2.72 Å and in 1/3 at 2.89 Å. The real crystal's pattern can be another.", "It isn't an altermagnet, since a translation takes one spin's atoms to the other's, which makes the two spins' bands the same at every k-point. Of the orders that were searched, the best altermagnet lies 102 meV per Fe higher. That compares the best order of each sort on the structure and k-points of the search's rougher runs, and so leaves out what each gains by relaxing."]}}